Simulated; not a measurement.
{"formula": "La4SiSbSe2", "space_group": "P2/m", "property": "Bader charges", "method": {"name": "r²SCAN+rVV10, with Bader's analysis of the density", "program": "our DFT code", "known_error": "In our tests on over 100 crystals, our DFT code's and VASP's mean charges of an element differed by 0.01 e in the median, and by about 0.3 e at most, in perchlorates, where our DFT code's match a calculation with all the electrons."}, "notes": ["A Bader charge is not an oxidation state: in a salt it's usually smaller, and in an alloy it also counts how the atoms share the space.", "Our own script averages the atoms' charges, and gives any maximum of the density on a bond between two like atoms of a non-metal or metalloid to those atoms.", "Electrons between the atoms, as in an electride, count as an atom's unless the density has a maximum there.", "The values leave out spin–orbit coupling."], "values": {"mean_charges_e": {"La": 1.59, "Si": -1.89, "Sb": -1.64, "Se": -1.41}, "mean_basin_volumes_Å3": {"La": 23.9, "Si": 37.2, "Sb": 41.6, "Se": 35.1}}, "structure": {"cell": {"a": 7.61, "b": 4.427, "c": 7.702, "beta": 109.49}, "sites": [["La", "2m", 0.2503, 0, 0.7608], ["La", "2n", 0.2442, 0.5, 0.2387], ["Si", "1a", 0, 0, 0], ["Sb", "1f", 0, 0.5, 0.5], ["Se", "1e", 0.5, 0.5, 0], ["Se", "1g", 0.5, 0, 0.5]], "relaxed_in": "r²SCAN+rVV10", "starting_structure": "a calculated one from the Alexandria database"}, "ground_state": {"method": "r²SCAN+rVV10", "program": "our DFT code", "energy_above_hull_meV_per_atom": 32, "magnetic_order": "none"}, "run_times": {"this_property": ["Our DFT code, r²SCAN+rVV10 single point with Bader charges (8 atoms, 384 k-points): 19 s on 16 vCPUs (AMD EPYC)."]}}